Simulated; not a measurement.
{"formula": "SrIn2O4", "space_group": "Pnma", "property": "point defect", "of": {"defect": "F on O's site", "site": ["O", "4c", 0.4773, 0.25, 0.2828]}, "method": {"name": "r²SCAN supercell at one k-point, searched from several starting structures in PBEsol, corrected for its size, and set against HSE06's band edges, with the energies of the states that are stable or nearly so from a larger supercell of 168 atoms", "program": "VASP 6.6.1, with our DFT code for the band edges and the permittivity, and pydefect 0.10.1 for the correction", "known_error": "Twenty donors' levels were 0.15 eV from measured ones on average, but the seven deeper than 0.1 eV were 0.4 off and the worst 1.4; formation energies were 0.5 eV off for Schottky and Frenkel pairs, nearly all in halides, and a like calculation of neutral oxygen vacancies was 0.8 eV off; those tests had no larger supercell."}, "notes": ["Only the nearest neighbours are listed, so longer bonds may be left out. An element's sites are numbered in the order in which the structure lists them. HSE06 often makes so wide a gap too narrow, by a few tenths of an eV or, in the widest, by over 2 eV, so levels may lie further from one edge or both than is given, and one just inside the true gap may be missed. The edges' error also passes into the formation energies of charged states, and of those with a shallow or localised carrier.", "The remaining notes are on the crystal's structure and ground state.", "The gap in r²SCAN is typically 20 to 30% too narrow, by our tests."], "caution": "Some of these results are doubtful; see the notes after them.", "values": {"host_band_gap_eV": 3.46, "stable_charges": [1, 0], "further_charges_may_be_stable": true, "transition_levels": [{"charges": "+1/0", "above_valence_band_eV": 3.44, "below_conduction_band_eV": 0.02, "kind": "shallow donor"}], "formation_energy_with_fermi_level_at_valence_band_top_eV": {"+1": -2.16, "0": 1.28}, "formation_energy_with_fermi_level_in_mid_gap_eV": -0.43, "growth_for_these_energies": {"favours_the_defect": "most", "chemical_potentials_from_elements_at_0_K_eV": {"F": -4.67, "O": -3.07}, "in_equilibrium_with": ["solid SrF₂ from the Materials Project", "solid InO from Alexandria"]}}, "structure": {"cell": {"a": 9.85, "b": 3.276, "c": 11.531}, "sites": [["Sr", "4c", 0.2442, 0.25, 0.1526], ["In", "4c", 0.0695, 0.25, 0.3887], ["In", "4c", 0.0812, 0.25, 0.8939], ["O", "4c", 0.0805, 0.25, 0.5745], ["O", "4c", 0.2933, 0.25, 0.8334], ["O", "4c", 0.3792, 0.25, 0.5211], ["O", "4c", 0.4773, 0.25, 0.2828]], "relaxed_in": "r²SCAN", "starting_structure": "a measured one from the Crystallography Open Database"}, "ground_state": {"method": "r²SCAN", "program": "our DFT code", "energy_above_hull_meV_per_atom": 0, "magnetic_order": "none"}, "notes_on_the_results": {"notes": ["Charges from +1 to −1 were calculated, in a supercell of 84 atoms whose images lie 9.8 Å apart. There, at one mean-value k-point, away from Γ, VASP relaxed 39 defect structures with PBEsol, and then, with r²SCAN, the best at each charge that the defect held. A relaxation stops, often at its first step in the second functional, once it is predicted to gain under 4 meV more in the first or 8 meV in the second, and that gain is counted. One that runs out of steps may have up to 50 meV left. The size correction (after Kumagai and Oba) uses a static permittivity of 12.5 to 14.5 by axis. Each of three sites of O had its own search through the charges. The numbers here are for the site O4, on which the defect costs least in r²SCAN, to within 0.05 eV, at a charge of +1. Of the four sites that O has, only three were calculated.", "Aligned by the mean electrostatic potential, HSE06's valence-band top lies 0.72 eV below r²SCAN's, and its conduction-band bottom 0.15 eV above r²SCAN's, whose gap is 2.60 eV with the supercell's settings. Unless it is said below, a deep level stays put while those edges move, so its depth changes by that edge's shift.", "With r²SCAN, VASP also relaxed the states that are stable or nearly so in a larger supercell, of 168 atoms whose images lie 13.9 Å apart, and corrected them likewise. That changed their energies by −0.01 eV at +1. The results include those changes, while the structures and any other state's energy are the first cell's. Counting from the valence-band top, the first cell alone gave (+1/0) shallow, about 0.021 eV from the conduction-band bottom by a hydrogen-like model.", "The level (+1/0) is shallow: no deeper state of its electron was found by a search that began in PBEsol, and a hydrogen-like model with a calculated band mass of 0.27 free-electron masses binds it by roughly 0.021 eV.", "At a charge of +1, it has 3 In at 2.27 to 2.31 Å and 2 Sr at 2.79 Å, where O had 3 In at 2.16 Å and 2 Sr at 2.74 Å.", "At a charge of −1 the extra electrons spread widely from each of the search's usual starting structures that settled in PBEsol, whose conduction band lies too low. So four distorted starting structures were relaxed again at a k-point where that band lies 1.25 eV higher. None gave a settled structure with those electrons localised in the gap. A DX centre isn't ruled out.", "The levels on the other sites are only for information, and are from r²SCAN's energies in the first supercell, counted from HSE06's valence-band top. On O1 it costs 0.01 eV less in mid-gap, and has (+1/0) shallow, about 0.021 eV from the conduction-band bottom by a hydrogen-like model. On O2 it costs 0.32 eV more in mid-gap, and has (+1/0) shallow, about 0.021 eV from the conduction-band bottom by a hydrogen-like model.", "F₂ and O₂ are taken as no richer than at 1000 K and 1 bar, and all else is at 0 K. With the Fermi level less than 2.16 eV above the valence-band top its energy is below zero, so it would form until it had pushed the Fermi level back."]}, "run_times": {"this_property": ["Our DFT code, r²SCAN single point (28 atoms, 24 k-points): 14 s on 4 vCPUs (Intel Xeon 6975P-C).", "Our DFT code, HSE06 single point with band energies (28 atoms, 24 k-points, bands at 7 k-points): 2.5 min on 16 vCPUs (AMD EPYC).", "Our DFT code, r²SCAN single point with band energies (28 atoms, 81 k-points, bands at 4 k-points): 41 s on 4 vCPUs (Intel Xeon Platinum 8259CL).", "Our DFT code, r²SCAN DFPT Γ-point phonons, permittivity and Born charges with their ground state (28 atoms, 48 k-points, further k-points of its own for the field's response): 22 min on 4 vCPUs (Intel Xeon Platinum 8259CL).", "pydefect, finite-size charge corrections, 44 runs: 2 to 4 s each on 4 vCPUs (AMD EPYC), summing to 2.2 min.", "Its runs, timed or not, include those on the perfect crystal, and any on an element, but not those behind its hull of competing phases."]}}